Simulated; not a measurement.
{"material": "Ni(111) on MgGa₂O₄(001) (spinel structure)", "family": "metal films on oxides and halides", "design": {"metal": "Ni(111)", "substrate": "MgGa2O4(001)"}, "interface": "Ni(111) on MgGa₂O₄(001) (spinel structure)", "metal_structure": "fcc", "model": "A clean film on a clean face, at 0 K. It is strained to a common cell with at least six of its atoms to a layer, and never to a smaller one or a multiple of that, even where the two lattices match, so it usually meets the face at many different sites. The work of adhesion is the work to part them, or twice the metal's surface energy if that is less. The contact angle follows from it by the Young–Dupré equation.", "method": "r²SCAN+rVV10 with PAW at 450 eV, in the DFT code. The learned potential PET-MAD searched for the face's reconstruction and the film's placing, and DFT relaxed the lowest that it found, with the ceramic's lower half held and the film's outer layers rigid. There is no dipole correction. Each material's crystal and surface energy, and an insulator's band edges, were calculated once beforehand, and aren't among this design's timed runs.", "check_against_measurements": {"summary": "The work of adhesion was compared with published wetting, mostly read at second hand (Harding 1970, Ogino 1973, Li 1992, Gladkikh 2015, and others). Nearly all is of liquid drops, whose works were divided by 0.78, the median ratio of the liquids' measured tensions to the calculated surface energies. On 46 pairs, changes were 0.73 J/m² off, against 0.84 for predicting none, but changes of substrate alone were no better than predicting none, and Fe, Co and Ni on silica came out about 1 J/m² too low. So the least change is supported only for a change of metal. A single contact angle, fitted to all pairs, does better, at 0.60. Pairs that reacted in the laboratory were left out, though some are allowed here, such as Ti on MgO. The angle was not scored, and the height and the barrier are unchecked. Three pairs that were found later, on Y₂O₃ and BaTiO₃, were missed by 0.4 to 0.6 J/m², and leave those figures nearly as they are. Only 16 of the listed crystals were compared, so the rest are unchecked, as are films of Sb, Bi and compounds.", "properties": {"work of adhesion": {"bar": "missed, with an error in a change of 0.73 J/m² where at most 0.45 was allowed, and 73% of signs right where 80% were needed", "least_change_taken_as_resolved": "0.8 J/m²"}}, "failed": {"a work of adhesion's change between two substrates": "an error in a change of 0.68 J/m², against a bar of 0.45 and 0.60 for predicting no change"}}, "warnings": ["This face is polar, so half of its outermost plane was moved to the slab's other side. A real one may be compensated otherwise.", "The pair was screened for reactions by a potential with no spin, which can miss this metal's."], "work_of_adhesion_J_per_m2": 1.19, "work_to_part_J_per_m2": 1.19, "work_to_part_before_sides_relax_J_per_m2": 1.64, "work_to_part_by_PET_MAD_J_per_m2": 1.0, "contact_angle_degrees": 121, "metal_surface_energy_J_per_m2": 2.47, "ceramic_surface_energy_mean_of_both_faces_J_per_m2": 1.37, "first_layer_above_highest_ceramic_atom_angstrom": 2.12, "first_layer_to_nearest_ceramic_atom": {"Ni–Mg": {"least_angstrom": 2.64, "mean_angstrom": 3.35}, "Ni–O": {"least_angstrom": 2.06, "mean_angstrom": 2.55}, "Ni–Ga": {"least_angstrom": 2.42, "mean_angstrom": 2.95}}, "in_the_top_angstrom_of_a_cell_of_the_bare_face": "8 O, 3 Mg and 4 Ga", "area_angstrom2": 138.4, "film_principal_strains": [-0.0201, -0.0302], "angle_as_laid_between_film_shortest_in_plane_bond_and_face_shortest_repeat_degrees": 0.0, "k_mesh": [3, 2, 1], "electron_barrier_with_HSE06_edges_eV": 1.56, "ceramic_HSE06_gap_on_its_mesh_eV": 5.2, "barrier_range_over_the_middle_atoms_eV": 0.46, "barrier_definition": "The bulk's HSE06 conduction edge, lined up on the electrostatic potential at the slab's middle atoms, less the slab's r²SCAN+rVV10 Fermi level. The range is the span of those atoms' line-ups. That span is between single sites of a thin, relaxed slab, and isn't the mean's error. In 173 test designs the innermost atoms alone moved the mean by at most about 0.25 eV.", "bulk_HSE06_and_r2SCAN_edges_seconds_on_16_CPUs": 27, "structure_relaxed_by_PET_MAD": {"cell_angstrom": [[5.883, 5.883, 0.0], [-11.766, 11.766, 0.0], [0.0, 0.0, 25.746]], "elements": ["Mg", "Mg", "O", "O", "O", "O", "O", "O", "O", "O", "Ga", "Ga", "Ga", "Ga", "Ga", "Ga", "Ga", "Ga", "O", "O", "O", "O", "O", "O", "O", "O", "Mg", "Mg", "Mg", "Mg", "O", "O", "O", "O", "O", "O", "O", "O", "Ga", "Ga", "Ga", "Ga", "Ga", "Ga", "Ga", "Ga", "O", "O", "O", "O", "O", "O", "O", "O", "Mg", "Mg", "Mg", "Mg", "O", "O", "O", "O", "O", "O", "O", "O", "Ga", "Ga", "Ga", "Ga", "Ga", "Ga", "Ga", "Ga", "O", "O", "O", "O", "O", "O", "O", "O", "Mg", "Mg", "Mg", "Mg", "O", "O", "O", "O", "O", "O", "O", "O", "Ga", "Ga", "Ga", "Ga", "Ga", "Ga", "Ga", "Ga", "O", "O", "O", "O", "O", "O", "O", "O", "Mg", "Mg", "Ni", "Ni", "Ni", "Ni", "Ni", "Ni", "Ni", "Ni", "Ni", "Ni", "Ni", "Ni", "Ni", "Ni", "Ni", "Ni", "Ni", "Ni", "Ni", "Ni", "Ni", "Ni", "Ni", "Ni", "Ni", "Ni", "Ni", "Ni", "Ni", "Ni", "Ni", "Ni", "Ni", "Ni", "Ni", "Ni", "Ni", "Ni", "Ni", "Ni", "Ni", "Ni", "Ni", "Ni", "Ni", "Ni", "Ni", "Ni", "Ni", "Ni", "Ni", "Ni", "Ni", "Ni", "Ni", "Ni", "Ni", "Ni", "Ni", "Ni", "Ni", "Ni", "Ni", "Ni", "Ni", "Ni", "Ni", "Ni", "Ni", "Ni", "Ni", "Ni", "Ni", "Ni", "Ni", "Ni", "Ni", "Ni", "Ni", "Ni", "Ni", "Ni", "Ni", "Ni", "Ni", "Ni", "Ni", "Ni", "Ni", "Ni", "Ni", "Ni", "Ni", "Ni", "Ni", "Ni", "Ni", "Ni", "Ni", "Ni", "Ni", "Ni", "Ni", "Ni", "Ni", "Ni", "Ni", "Ni", "Ni", "Ni", "Ni", "Ni"], "positions_angstrom": [[-1.439, 1.466, 5.757], [-7.322, 7.349, 5.757], [0.004, 5.614, 5.52], [-5.879, 11.498, 5.52], [-0.006, 11.727, 5.5], [-5.889, 17.61, 5.5], [0.004, 2.979, 5.5], [-5.88, 8.862, 5.5], [-0.006, 9.092, 5.522], [-5.889, 14.975, 5.522], [-7.309, 16.177, 5.784], [-1.426, 10.294, 5.784], [-1.409, 4.402, 5.764], [-7.292, 10.286, 5.764], [1.422, 4.412, 5.784], [-4.461, 10.296, 5.784], [1.407, 10.305, 5.764], [-4.476, 16.188, 5.764], [3.06, 5.731, 5.735], [-2.824, 11.614, 5.735], [-3.066, 5.73, 5.709], [-8.949, 11.613, 5.709], [2.822, 3.096, 5.731], [-3.061, 8.98, 5.731], [-2.819, 3.093, 5.712], [-8.702, 8.976, 5.712], [1.44, 1.476, 5.753], [-4.443, 7.359, 5.753], [-0.002, 7.354, 6.497], [-5.885, 13.237, 6.497], [1.621, 4.428, 7.716], [-4.262, 10.312, 7.716], [-4.273, 4.397, 7.688], [-10.156, 10.281, 7.688], [4.261, 4.395, 7.716], [-1.622, 10.278, 7.716], [-1.611, 4.428, 7.688], [-7.494, 10.312, 7.688], [-8.793, 14.712, 7.816], [-2.91, 8.828, 7.816], [2.905, 8.835, 7.774], [-2.978, 14.718, 7.774], [-2.906, 5.873, 7.773], [-8.789, 11.756, 7.773], [2.908, 5.879, 7.814], [-2.975, 11.763, 7.814], [-1.558, 7.348, 7.798], [-7.441, 13.232, 7.798], [4.197, 7.361, 7.781], [-1.686, 13.244, 7.781], [-4.199, 7.348, 7.779], [-10.082, 13.231, 7.779], [1.556, 7.36, 7.799], [-4.328, 13.243, 7.799], [-0.0, 10.296, 8.787], [-5.883, 16.179, 8.787], [-0.0, 4.412, 8.787], [-5.883, 10.296, 8.787], [-2.92, 8.61, 9.793], [-8.838, 14.498, 9.774], [2.939, 8.721, 9.74], [-2.948, 14.607, 9.756], [-2.933, 5.987, 9.733], [-8.83, 11.867, 9.75], [2.944, 6.092, 9.782], [-2.944, 11.984, 9.794], [-10.315, 13.217, 9.716], [-4.431, 7.319, 9.738], [1.446, 7.373, 9.767], [-4.431, 13.274, 9.772], [-1.446, 7.314, 9.758], [-7.326, 13.207, 9.771], [-1.458, 1.509, 9.725], [-7.34, 7.388, 9.729], [-0.023, 2.809, 9.967], [-5.91, 8.682, 9.931], [0.007, 8.686, 9.946], [-5.838, 14.591, 9.974], [0.021, 0.157, 9.913], [-5.896, 6.02, 9.958], [-0.031, 5.997, 9.972], [-5.878, 11.899, 9.962], [2.938, 5.878, 11.789], [-2.928, 11.711, 11.782], [-2.933, 4.42, 10.901], [-8.846, 10.296, 10.958], [-1.35, 7.432, 11.888], [-7.258, 13.33, 11.759], [-1.363, 1.372, 11.845], [-7.275, 7.282, 11.891], [1.347, 1.566, 11.89], [-4.501, 7.421, 11.762], [1.371, 7.266, 11.787], [-4.496, 13.127, 11.903], [-5.854, 17.651, 11.873], [0.065, 11.773, 11.955], [-0.018, 5.874, 11.963], [-5.955, 11.774, 11.936], [-0.082, 2.951, 11.958], [-5.887, 8.824, 11.907], [0.086, 8.823, 11.902], [-5.86, 14.719, 11.962], [1.456, 4.369, 12.079], [-4.46, 10.298, 12.042], [1.334, 10.298, 12.006], [-4.618, 16.207, 12.046], [-1.378, 10.241, 12.089], [-7.341, 16.201, 12.024], [-1.342, 4.457, 12.043], [-7.169, 10.267, 12.01], [-2.928, 8.805, 11.808], [2.942, 2.942, 11.764], [2.548, 6.26, 14.378], [-0.37, 3.278, 14.349], [-2.694, 2.658, 14.277], [0.893, 7.934, 14.181], [0.233, 5.649, 14.363], [-1.988, 4.929, 13.957], [-4.349, 4.374, 13.984], [-0.869, 9.68, 14.061], [-1.445, 7.314, 13.942], [-3.744, 6.687, 14.139], [-6.04, 6.04, 14.353], [-2.494, 11.305, 14.368], [-3.125, 8.962, 14.408], [-5.424, 8.335, 14.3], [-7.692, 7.669, 13.899], [-4.177, 13.002, 13.963], [-4.734, 10.62, 14.012], [-7.121, 10.045, 14.001], [-9.399, 9.379, 14.229], [-5.851, 14.626, 14.354], [-6.472, 12.341, 14.283], [-8.768, 11.71, 14.306], [-11.045, 11.039, 14.155], [4.258, 4.543, 13.998], [-8.141, 14.008, 14.286], [1.341, 1.617, 13.97], [-1.034, 1.006, 14.074], [1.878, 4.012, 14.029], [3.95, 5.914, 16.202], [1.015, 2.965, 16.19], [-1.336, 2.326, 16.265], [2.23, 7.619, 16.284], [1.606, 5.27, 16.285], [-0.718, 4.649, 16.287], [-3.008, 4.055, 16.151], [0.564, 9.31, 16.118], [-0.073, 6.995, 16.237], [-2.347, 6.34, 16.061], [-4.661, 5.702, 16.223], [-1.122, 10.953, 16.294], [-1.716, 8.644, 16.21], [-4.062, 7.99, 16.293], [-6.388, 7.396, 16.265], [-2.797, 12.69, 16.172], [-3.443, 10.336, 16.292], [-5.733, 9.727, 16.175], [-8.018, 9.07, 16.113], [-4.467, 14.314, 16.244], [-5.074, 12.014, 16.148], [-7.414, 11.363, 16.244], [-9.736, 10.735, 16.259], [-6.169, 16.019, 16.232], [-6.802, 13.682, 16.303], [-9.117, 13.06, 16.237], [0.361, 0.673, 16.103], [3.292, 3.636, 16.15], [-0.613, -0.307, 18.244], [2.328, 2.634, 18.244], [0.017, 2.004, 18.244], [-2.294, 1.374, 18.244], [2.959, 4.946, 18.244], [0.648, 4.315, 18.244], [-1.664, 3.685, 18.244], [-3.975, 3.055, 18.244], [1.278, 6.627, 18.244], [-1.033, 5.996, 18.244], [-3.345, 5.366, 18.244], [-5.656, 4.736, 18.244], [-0.403, 8.308, 18.244], [-2.714, 7.677, 18.244], [-5.026, 7.047, 18.244], [-7.337, 6.416, 18.244], [-2.084, 9.988, 18.244], [-4.395, 9.358, 18.244], [-6.706, 8.728, 18.244], [-9.018, 8.098, 18.244], [-3.765, 11.669, 18.244], [-6.076, 11.039, 18.244], [-8.387, 10.409, 18.244], [-10.699, 9.778, 18.244], [-5.446, 13.35, 18.244], [-7.757, 12.72, 18.244], [-10.068, 12.09, 18.244], [-7.127, 15.031, 18.244], [2.609, 6.276, 20.246], [-0.333, 3.335, 20.246], [-2.644, 2.705, 20.246], [0.928, 7.957, 20.246], [0.297, 5.646, 20.246], [-2.014, 5.016, 20.246], [-4.325, 4.386, 20.246], [-0.753, 9.638, 20.246], [-1.384, 7.327, 20.246], [-3.695, 6.697, 20.246], [-6.006, 6.066, 20.246], [-2.434, 11.319, 20.246], [-3.064, 9.008, 20.246], [-5.376, 8.378, 20.246], [-7.687, 7.747, 20.246], [-4.115, 13.0, 20.246], [-4.745, 10.689, 20.246], [-7.057, 10.058, 20.246], [-9.368, 9.428, 20.246], [-5.796, 14.681, 20.246], [-6.426, 12.37, 20.246], [-8.738, 11.739, 20.246], [-11.049, 11.109, 20.246], [4.29, 4.596, 20.246], [-8.107, 14.051, 20.246], [1.348, 1.654, 20.246], [-0.963, 1.024, 20.246], [1.978, 3.965, 20.246]]}, "structure_relaxed_by_DFT": {"cell_angstrom": [[5.883, 5.883, 0.0], [-11.766, 11.766, 0.0], [0.0, 0.0, 25.746]], "elements": ["Mg", "Mg", "O", "O", "O", "O", "O", "O", "O", "O", "Ga", "Ga", "Ga", "Ga", "Ga", "Ga", "Ga", "Ga", "O", "O", "O", "O", "O", "O", "O", "O", "Mg", "Mg", "Mg", "Mg", "O", "O", "O", "O", "O", "O", "O", "O", "Ga", "Ga", "Ga", "Ga", "Ga", "Ga", "Ga", "Ga", "O", "O", "O", "O", "O", "O", "O", "O", "Mg", "Mg", "Mg", "Mg", "O", "O", "O", "O", "O", "O", "O", "O", "Ga", "Ga", "Ga", "Ga", "Ga", "Ga", "Ga", "Ga", "O", "O", "O", "O", "O", "O", "O", "O", "Mg", "Mg", "Mg", "Mg", "O", "O", "O", "O", "O", "O", "O", "O", "Ga", "Ga", "Ga", "Ga", "Ga", "Ga", "Ga", "Ga", "O", "O", "O", "O", "O", "O", "O", "O", "Mg", "Mg", "Ni", "Ni", "Ni", "Ni", "Ni", "Ni", "Ni", "Ni", "Ni", "Ni", "Ni", "Ni", "Ni", "Ni", "Ni", "Ni", "Ni", "Ni", "Ni", "Ni", "Ni", "Ni", "Ni", "Ni", "Ni", "Ni", "Ni", "Ni", "Ni", "Ni", "Ni", "Ni", "Ni", "Ni", "Ni", "Ni", "Ni", "Ni", "Ni", "Ni", "Ni", "Ni", "Ni", "Ni", "Ni", "Ni", "Ni", "Ni", "Ni", "Ni", "Ni", "Ni", "Ni", "Ni", "Ni", "Ni", "Ni", "Ni", "Ni", "Ni", "Ni", "Ni", "Ni", "Ni", "Ni", "Ni", "Ni", "Ni", "Ni", "Ni", "Ni", "Ni", "Ni", "Ni", "Ni", "Ni", "Ni", "Ni", "Ni", "Ni", "Ni", "Ni", "Ni", "Ni", "Ni", "Ni", "Ni", "Ni", "Ni", "Ni", "Ni", "Ni", "Ni", "Ni", "Ni", "Ni", "Ni", "Ni", "Ni", "Ni", "Ni", "Ni", "Ni", "Ni", "Ni", "Ni", "Ni", "Ni", "Ni", "Ni", "Ni", "Ni"], "positions_angstrom": [[-1.439, 1.466, 5.757], [-7.322, 7.349, 5.757], [0.004, 5.614, 5.52], [-5.879, 11.498, 5.52], [-0.006, 11.727, 5.5], [-5.889, 17.61, 5.5], [0.004, 2.979, 5.5], [-5.88, 8.862, 5.5], [-0.006, 9.092, 5.522], [-5.889, 14.975, 5.522], [-7.309, 16.177, 5.784], [-1.426, 10.294, 5.784], [-1.409, 4.402, 5.764], [-7.292, 10.286, 5.764], [1.422, 4.412, 5.784], [-4.461, 10.296, 5.784], [1.407, 10.305, 5.764], [-4.476, 16.188, 5.764], [3.06, 5.731, 5.735], [-2.824, 11.614, 5.735], [-3.066, 5.73, 5.709], [-8.949, 11.613, 5.709], [2.822, 3.096, 5.731], [-3.061, 8.98, 5.731], [-2.819, 3.093, 5.712], [-8.702, 8.976, 5.712], [1.44, 1.476, 5.753], [-4.443, 7.359, 5.753], [-0.002, 7.354, 6.497], [-5.885, 13.237, 6.497], [1.621, 4.428, 7.716], [-4.262, 10.312, 7.716], [-4.273, 4.397, 7.688], [-10.156, 10.281, 7.688], [4.261, 4.395, 7.716], [-1.622, 10.278, 7.716], [-1.611, 4.428, 7.688], [-7.494, 10.312, 7.688], [-8.793, 14.712, 7.816], [-2.91, 8.828, 7.816], [2.905, 8.835, 7.774], [-2.978, 14.718, 7.774], [-2.906, 5.873, 7.773], [-8.789, 11.756, 7.773], [2.908, 5.879, 7.814], [-2.975, 11.763, 7.814], [-1.558, 7.348, 7.798], [-7.441, 13.232, 7.798], [4.197, 7.361, 7.781], [-1.686, 13.244, 7.781], [-4.199, 7.348, 7.779], [-10.082, 13.231, 7.779], [1.556, 7.36, 7.799], [-4.328, 13.243, 7.799], [0.0, 10.296, 8.787], [-5.883, 16.179, 8.787], [0.0, 4.412, 8.787], [-5.883, 10.296, 8.787], [-2.923, 8.613, 9.778], [-8.83, 14.502, 9.759], [2.936, 8.728, 9.73], [-2.95, 14.613, 9.743], [-2.932, 5.98, 9.726], [-8.827, 11.866, 9.737], [2.939, 6.093, 9.769], [-2.945, 11.977, 9.774], [-10.313, 13.217, 9.728], [-4.433, 7.317, 9.739], [1.444, 7.375, 9.769], [-4.431, 13.275, 9.782], [-1.449, 7.311, 9.771], [-7.324, 13.21, 9.774], [-1.459, 1.511, 9.733], [-7.338, 7.387, 9.741], [-0.021, 2.81, 9.925], [-5.903, 8.682, 9.897], [0.005, 8.686, 9.912], [-5.843, 14.591, 9.951], [0.02, 0.155, 9.88], [-5.888, 6.02, 9.923], [-0.023, 6.002, 9.945], [-5.885, 11.902, 9.929], [2.934, 5.881, 11.77], [-2.927, 11.716, 11.751], [-2.929, 4.417, 10.909], [-8.844, 10.3, 10.948], [-1.351, 7.447, 11.846], [-7.261, 13.334, 11.758], [-1.362, 1.379, 11.8], [-7.265, 7.279, 11.83], [1.346, 1.562, 11.833], [-4.5, 7.429, 11.749], [1.369, 7.276, 11.777], [-4.502, 13.125, 11.855], [-5.869, 17.64, 11.832], [0.062, 11.776, 11.932], [-0.008, 5.868, 11.942], [-5.951, 11.768, 11.908], [-0.063, 2.963, 11.92], [-5.887, 8.833, 11.878], [0.068, 8.839, 11.865], [-5.858, 14.722, 11.955], [1.457, 4.373, 12.021], [-4.461, 10.3, 11.999], [1.311, 10.296, 11.958], [-4.615, 16.215, 12.03], [-1.393, 10.256, 12.073], [-7.33, 16.213, 11.977], [-1.319, 4.451, 12.018], [-7.164, 10.271, 11.972], [-2.938, 8.815, 11.786], [2.948, 2.958, 11.735], [2.57, 6.247, 14.392], [-0.357, 3.279, 14.361], [-2.687, 2.661, 14.289], [0.904, 7.924, 14.201], [0.25, 5.644, 14.376], [-1.994, 4.935, 14.003], [-4.353, 4.367, 14.001], [-0.845, 9.658, 14.11], [-1.432, 7.306, 13.98], [-3.734, 6.676, 14.176], [-6.028, 6.041, 14.37], [-2.474, 11.3, 14.364], [-3.112, 8.958, 14.418], [-5.418, 8.339, 14.322], [-7.691, 7.676, 13.954], [-4.162, 12.993, 14.006], [-4.733, 10.625, 14.035], [-7.107, 10.041, 14.03], [-9.393, 9.381, 14.245], [-5.84, 14.627, 14.377], [-6.45, 12.34, 14.31], [-8.758, 11.714, 14.312], [-11.042, 11.048, 14.179], [4.264, 4.546, 14.024], [-8.127, 14.007, 14.297], [1.339, 1.616, 14.001], [-1.014, 1.001, 14.126], [1.898, 3.989, 14.059], [3.926, 5.895, 16.237], [0.989, 2.956, 16.225], [-1.341, 2.322, 16.291], [2.227, 7.599, 16.305], [1.602, 5.262, 16.306], [-0.721, 4.64, 16.288], [-3.019, 4.025, 16.177], [0.551, 9.276, 16.146], [-0.087, 6.97, 16.263], [-2.376, 6.321, 16.117], [-4.679, 5.684, 16.252], [-1.125, 10.942, 16.304], [-1.741, 8.629, 16.244], [-4.073, 7.989, 16.315], [-6.39, 7.383, 16.29], [-2.808, 12.646, 16.198], [-3.446, 10.325, 16.305], [-5.748, 9.698, 16.204], [-8.048, 9.052, 16.15], [-4.474, 14.304, 16.27], [-5.103, 11.997, 16.194], [-7.422, 11.355, 16.266], [-9.738, 10.731, 16.278], [-6.175, 16.001, 16.256], [-6.804, 13.672, 16.326], [-9.12, 13.05, 16.254], [0.348, 0.648, 16.141], [3.284, 3.604, 16.18], [-0.63, -0.324, 18.28], [2.311, 2.618, 18.28], [-0.0, 1.988, 18.28], [-2.311, 1.357, 18.28], [2.942, 4.929, 18.28], [0.63, 4.299, 18.28], [-1.681, 3.669, 18.28], [-3.992, 3.038, 18.28], [1.261, 6.61, 18.28], [-1.051, 5.98, 18.28], [-3.362, 5.35, 18.28], [-5.673, 4.719, 18.28], [-0.42, 8.291, 18.28], [-2.732, 7.661, 18.28], [-5.043, 7.03, 18.28], [-7.354, 6.4, 18.28], [-2.101, 9.972, 18.28], [-4.412, 9.342, 18.28], [-6.724, 8.711, 18.28], [-9.035, 8.081, 18.28], [-3.782, 11.653, 18.28], [-6.093, 11.022, 18.28], [-8.405, 10.392, 18.28], [-10.716, 9.762, 18.28], [-5.463, 13.334, 18.28], [-7.774, 12.703, 18.28], [-10.086, 12.073, 18.28], [-7.144, 15.015, 18.28], [2.591, 6.26, 20.281], [-0.35, 3.318, 20.281], [-2.662, 2.688, 20.281], [0.91, 7.941, 20.281], [0.28, 5.63, 20.281], [-2.031, 4.999, 20.281], [-4.342, 4.369, 20.281], [-0.77, 9.622, 20.281], [-1.401, 7.311, 20.281], [-3.712, 6.68, 20.281], [-6.023, 6.05, 20.281], [-2.451, 11.303, 20.281], [-3.082, 8.992, 20.281], [-5.393, 8.361, 20.281], [-7.704, 7.731, 20.281], [-4.132, 12.984, 20.281], [-4.763, 10.672, 20.281], [-7.074, 10.042, 20.281], [-9.385, 9.412, 20.281], [-5.813, 14.664, 20.281], [-6.444, 12.353, 20.281], [-8.755, 11.723, 20.281], [-11.066, 11.093, 20.281], [4.272, 4.579, 20.281], [-8.124, 14.034, 20.281], [1.331, 1.638, 20.281], [-0.981, 1.007, 20.281], [1.961, 3.949, 20.281]]}, "run_times": ["search of a film's placings with PET-MAD (224 atoms): 204 s on 16 vCPUs (AMD EPYC).", "r²SCAN+rVV10 relaxation of a slab, 3 runs (112 to 224 atoms): 128 to 1,474 s each on 60 vCPUs (AMD EPYC).", "r²SCAN+rVV10 relaxation of a slab, 2 runs (112 atoms): 60 to 243 s each on 16 vCPUs (AMD EPYC).", "r²SCAN+rVV10 levels of a slab (224 atoms): 378 s on 60 vCPUs (AMD EPYC)."]}